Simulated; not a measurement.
{"subject": "Diffusion of Sn along the Σ19 (116)[1-10] symmetric tilt boundary of Mo (bcc)", "series": ["Solutes and the host's own atoms diffusing along the Σ19 (116)[1-10] symmetric tilt boundary of Mo (bcc), in which the moving element changes", "Diffusion of Sn along grain boundaries of Mo (bcc), in which the boundary changes", "Diffusion of Sn along the Σ19 (116)[1-10] symmetric tilt boundary of metals, in which the host changes"], "method": "Plane-wave PAW r²SCAN, at a cutoff of 450 eV, with no spin–orbit coupling, zero-point energy, tunnelling or entropy. The periodic cell has 108 sites and one defect, 8.2 Å from its images. Its size is fixed, as are the atoms at its second boundary, 14.1 Å away. The perfect crystal's cell has 128 sites, and meshes that are about as dense. A learned potential proposed the defect's forms and the hops between them, some of several atoms at once, within about 4.5 Å of the boundary. An optimiser of ours then relaxed on r²SCAN's forces the forms that might be lowest, and the forms and saddles of the lowest routes, aiming at 0.03 eV/Å, on 6 k-points and with a Gaussian smearing of 0.25 eV. Those runs had no spin. It passed by those of the host's hops that the potential, corrected by the case's DFT results, put about 0.3 eV or more under their route's top. Hops in which atoms pass from site to site in a ring round the cell were left out. Each relaxed hop was traced from end to end, in steps that move no atom by more than about 1 Å, so a short one may have no points but its ends and its top. No frequencies were calculated. Each energy is a single point on 32 k-points, with a search for lower electronic states, extrapolated from a smearing of 0.15 eV. There the program solves a few k-points and interpolates to the rest, and the search's trials take a coarser mesh. The other methods are such single points on r²SCAN's deciding structures, on 32 k-points, scaled to their own volume of Mo: PBEsol (300 eV, lengths × 0.9932) and RPBE (300 eV, lengths × 1.008). Lengths, charges and moments are r²SCAN's. A route is a chain of hops that carries Sn on without end, at least partly along the named direction, and its migration barrier is its highest point over that defect's lowest form. A guest and its vacancy or extra atom travel together, within about half the cell's width, so routes on which they part are left out. Each activation energy counts from the lowest state in its own cell, so where the boundary binds the mover it can have a higher one than the crystal and still carry more. An activation energy adds the cost of forming that defect from the lowest state of Sn in the same cell, with the host's atoms taken from or given to the perfect crystal.", "known_errors": "In random cases without a gap, a second search, twice as hard and on another potential, changed the easiest direction's value by 0.03 eV on average (2% of the mean value), and by over 0.1 eV in 4 of 32, and the other direction's by 0.02 eV on average (1% of the mean value), and by over 0.1 eV in 3 of 32. In tests, mostly of metals' grain boundaries, a new search in a cell of about twice the area changed the easiest direction's value by 0.15 eV on average (8% of the mean value), and by over 0.1 eV in 7 of 12, and the other direction's by 0.13 eV on average (6% of the mean value), and by over 0.1 eV in 3 of 11. One ordered boundary or interface at 0 K isn't a real one, which is more disordered and has many routes.", "lab_check": "This sort missed its lab check, of activation energies in metals. Differences between guests in one metal were off by 0.41 eV, or 148% of their measured size. Differences between metals' self-diffusion were off by 0.50 eV, or 54% of their measured size. Most guests' measurements are of the triple product, which includes segregation, and were compared with the route's top over the guest in the perfect crystal. The median of three of our higher-energy boundaries stood for a polycrystal. Each was taken in its easiest direction, though a real polycrystal needs the harder ones too.", "clean_boundary": {"method": "r²SCAN", "crystal": "bcc", "sigma": 19, "disorientation_deg": 26.53, "energy_J_m2": 2.155, "excess_volume_A": 0.3, "work_of_separation_J_m2": 4.65, "roomiest_hole_radius_A": 2.23, "roomiest_hole_radius_in_the_bulk_A": 1.76, "repeat_in_coincidence_cells": 1, "found_by": "A search of 2,052 trials on interatomic potentials, ranked by the learned PET-MAD, varied the grains' slide, the boundary's number of atoms and its repeat, at the crystal's composition. r²SCAN relaxed the lowest candidates, and this is the lowest of those that ended soundly, or the simplest that ties with it. Another form lies within 3% of its energy."}, "doubts": ["Some of these results are doubtful; see the notes after them."], "in_the_perfect_crystal": [{"defect": "Sn on a site", "searched": {"PET-MAD": {"starts": 5, "forms": 1}, "r²SCAN": {"forms": 1}}, "forms": [{"form": "A", "Sn": {"neighbours_A": {"Mo": [2.8, 2.8, 2.8, 2.8, 2.8, 2.8, 2.8, 2.8, 3.14, 3.14, 3.14, 3.14, 3.14, 3.14]}, "next_atom_beyond_those_A": 4.47, "Voronoi_volume_A3": 16.5, "from_the_nearest_Mo_site_A": 0.0, "Bader_charge_e": -0.22}, "over_the_lowest_form_eV": {"r²SCAN": 0.0}}], "lowest_form_over_the_lowest_state_of_Sn_here_eV": {"r²SCAN": 0.0, "PBEsol": 0.0, "RPBE": 0.0}}, {"defect": "Sn in place of Mo, with one Mo vacancy", "searched": {"PET-MAD": {"starts": 25, "forms": 6, "paths": 15}, "r²SCAN": {"forms": 2, "paths": 2}}, "forms": [{"form": "A", "Sn": {"neighbours_A": {"Mo": [2.75, 2.75, 2.75, 2.87, 2.87, 2.87, 3.0, 3.0, 3.0, 3.01, 3.29, 3.29, 3.3]}, "next_atom_beyond_those_A": 4.22, "Voronoi_volume_A3": 18.6, "from_the_nearest_Mo_site_A": 0.28, "Bader_charge_e": -0.2}, "emptiest_Mo_site_before_it_was_emptied": {"neighbours_A": {"Mo": [2.73, 2.73, 2.73, 2.73, 2.73, 2.73, 2.73, 2.73, 3.15, 3.15, 3.15, 3.15, 3.15, 3.15]}, "next_atom_beyond_those_A": 4.46, "Voronoi_volume_A3": 15.6}, "nearest_atom_to_that_site_now_A": 2.45, "Sn_to_that_A": 2.45, "over_the_lowest_form_eV": {"r²SCAN": 0.0}}, {"form": "B", "Sn": {"neighbours_A": {"Mo": [2.8, 2.8, 2.8, 2.8, 2.8, 2.8, 2.81, 2.81, 3.12, 3.12, 3.12, 3.13, 3.15, 3.15]}, "next_atom_beyond_those_A": 4.45, "Voronoi_volume_A3": 16.5, "from_the_nearest_Mo_site_A": 0.02, "Bader_charge_e": -0.22}, "emptiest_Mo_site_before_it_was_emptied": {"neighbours_A": {"Mo": [2.73, 2.73, 2.73, 2.73, 2.73, 2.73, 2.73, 2.73, 3.15, 3.15, 3.15, 3.15, 3.15, 3.15]}, "next_atom_beyond_those_A": 4.46, "Voronoi_volume_A3": 15.6}, "nearest_atom_to_that_site_now_A": 2.68, "Sn_to_that_A": 4.43, "over_the_lowest_form_eV": {"r²SCAN": 0.63}}], "lowest_form_over_the_lowest_state_of_Sn_here_eV": {"r²SCAN": 2.4, "PBEsol": 2.34, "RPBE": 2.13}, "main_hops": [{"hop": 1, "between_forms": ["A", "A"], "atoms_that_move_A": [["Sn", 2.18]], "Sn_at_the_top": {"neighbours_A": {"Mo": [2.72, 2.72, 2.72, 2.72, 2.72, 2.72]}, "next_atom_beyond_those_A": 3.41, "Voronoi_volume_A3": 20.2, "Bader_charge_e": -0.08}, "top_over_its_two_ends_eV": {"r²SCAN": [0.61, 0.61]}, "top_over_the_lowest_form_eV": {"r²SCAN": 0.61}}, {"hop": 2, "between_forms": ["A", "B"], "atoms_that_move_A": [["Mo", 2.67]], "Mo_at_the_top": {"neighbours_A": {"Mo": [2.63, 2.67, 2.67, 2.7, 2.7, 2.78, 3.18, 3.18], "Sn": [3.08]}, "next_atom_beyond_those_A": 3.58, "Voronoi_volume_A3": 19.2, "Bader_charge_e": 0.11}, "top_over_its_two_ends_eV": {"r²SCAN": [1.75, 1.12]}, "top_over_the_lowest_form_eV": {"r²SCAN": 1.75}}], "lowest_route_in_any_direction": {"hops_in_a_repeat": 7, "repeat_A": 2.74, "highest_hop": 2, "migration_barrier_eV": {"r²SCAN": 1.75, "PBEsol": 1.65, "RPBE": 1.58}}}, {"defect": "Sn as an interstitial, or on a site beside an interstitial Mo atom", "not_calculated": "The learned potential put this defect's forms, and any routes that it found, over 1 eV above another's."}], "at_the_boundary": [{"defect": "Sn on a site", "searched": {"PET-MAD": {"starts": 33, "forms": 17}, "r²SCAN": {"forms": 2}}, "forms": [{"form": "A", "Sn": {"height_A": 0.63, "neighbours_A": {"Mo": [2.74, 2.89, 2.89, 3.04, 3.04, 3.08, 3.08, 3.19, 3.19, 3.27, 3.38, 3.38]}, "next_atom_beyond_those_A": 3.54, "Voronoi_volume_A3": 20.8, "from_the_nearest_Mo_site_A": 0.4, "Bader_charge_e": -0.11}, "over_the_lowest_form_eV": {"r²SCAN": 0.0}}], "lowest_form_over_the_lowest_state_of_Sn_here_eV": {"r²SCAN": 0.0, "PBEsol": 0.0, "RPBE": 0.0}}, {"defect": "Sn in place of Mo, with one Mo vacancy", "searched": {"PET-MAD": {"starts": 292, "forms": 288, "paths": 897}, "r²SCAN": {"forms": 43, "paths": 11, "further_tops_looked_at": 18}}, "forms": [{"form": "A", "Sn": {"height_A": 0.94, "neighbours_A": {"Mo": [2.97, 3.01, 3.03, 3.03, 3.06, 3.06, 3.24, 3.26, 3.26, 3.27, 3.27, 3.3, 3.3, 3.43, 3.61]}, "next_atom_beyond_those_A": 3.96, "Voronoi_volume_A3": 21.8, "from_the_nearest_Mo_site_A": 0.86, "Bader_charge_e": -0.12}, "emptiest_Mo_site_before_it_was_emptied": {"height_A": 0.89, "neighbours_A": {"Mo": [2.59, 2.62, 2.63, 2.63, 2.64, 2.64, 2.76, 2.81, 2.97, 3.21, 3.21]}, "next_atom_beyond_those_A": 3.73, "Voronoi_volume_A3": 15.7}, "nearest_atom_to_that_site_now_A": 1.97, "Sn_to_that_A": 1.97, "over_the_lowest_form_eV": {"r²SCAN": 0.0}}, {"form": "B", "Sn": {"height_A": 0.51, "neighbours_A": {"Mo": [3.07, 3.08, 3.11, 3.11, 3.15, 3.15, 3.17, 3.18, 3.18, 3.2, 3.2, 3.24, 3.31, 3.31]}, "next_atom_beyond_those_A": 3.73, "Voronoi_volume_A3": 22.1, "from_the_nearest_Mo_site_A": 0.62, "Bader_charge_e": -0.12}, "emptiest_Mo_site_before_it_was_emptied": {"height_A": 0.49, "neighbours_A": {"Mo": [2.55, 2.56, 2.62, 2.63, 2.63, 2.65, 2.65, 2.83, 2.92, 3.11, 3.11]}, "next_atom_beyond_those_A": 4.13, "Voronoi_volume_A3": 14.7}, "nearest_atom_to_that_site_now_A": 2.22, "Sn_to_that_A": 2.22, "over_the_lowest_form_eV": {"r²SCAN": 0.03}}, {"form": "C", "Sn": {"height_A": 0.53, "neighbours_A": {"Mo": [3.1, 3.12, 3.13, 3.13, 3.14, 3.16, 3.16, 3.16, 3.17, 3.17, 3.19, 3.19, 3.32, 3.32, 3.79, 3.8]}, "next_atom_beyond_those_A": 4.38, "Voronoi_volume_A3": 22.2, "from_the_nearest_Mo_site_A": 0.61, "Bader_charge_e": -0.12}, "emptiest_Mo_site_before_it_was_emptied": {"height_A": 0.49, "neighbours_A": {"Mo": [2.55, 2.56, 2.62, 2.63, 2.63, 2.65, 2.65, 2.83, 2.92, 3.11, 3.11]}, "next_atom_beyond_those_A": 4.13, "Voronoi_volume_A3": 14.7}, "nearest_atom_to_that_site_now_A": 2.22, "Sn_to_that_A": 2.22, "host_atoms_well_off_their_sites": 1, "over_the_lowest_form_eV": {"r²SCAN": 0.06}}, {"form": "D", "Sn": {"height_A": 0.68, "neighbours_A": {"Mo": [2.61, 2.62, 2.74, 2.79, 2.8, 2.84, 2.98, 2.99, 3.04]}, "next_atom_beyond_those_A": 3.31, "Voronoi_volume_A3": 18.5, "from_the_nearest_Mo_site_A": 0.41, "Bader_charge_e": -0.34}, "emptiest_Mo_site_before_it_was_emptied": {"height_A": 0.49, "neighbours_A": {"Mo": [2.55, 2.56, 2.62, 2.63, 2.63, 2.65, 2.65, 2.83, 2.92, 3.11, 3.11]}, "next_atom_beyond_those_A": 4.13, "Voronoi_volume_A3": 14.7}, "nearest_atom_to_that_site_now_A": 2.25, "Sn_to_that_A": 2.25, "over_the_lowest_form_eV": {"r²SCAN": 0.9}}, {"form": "E", "Sn": {"height_A": 0.9, "neighbours_A": {"Mo": [2.76, 2.9, 2.93, 2.94, 2.96, 2.97, 3.12, 3.15, 3.19, 3.2, 3.23, 3.29, 3.37, 3.39]}, "next_atom_beyond_those_A": 3.58, "Voronoi_volume_A3": 19.6, "from_the_nearest_Mo_site_A": 0.76, "Bader_charge_e": -0.16}, "emptiest_Mo_site_before_it_was_emptied": {"height_A": 2.27, "neighbours_A": {"Mo": [2.64, 2.64, 2.64, 2.68, 2.71, 2.71, 2.83, 2.92, 3.07, 3.17, 3.17, 3.19, 3.19]}, "next_atom_beyond_those_A": 3.83, "Voronoi_volume_A3": 16.2}, "nearest_atom_to_that_site_now_A": 1.55, "Sn_to_that_A": 3.3, "host_atoms_well_off_their_sites": 2, "over_the_lowest_form_eV": {"r²SCAN": 1.12}}, {"form": "F", "Sn": {"height_A": 1.26, "neighbours_A": {"Mo": [2.74, 2.83, 2.9, 2.98, 3.01, 3.02, 3.08, 3.08, 3.23, 3.25, 3.26]}, "next_atom_beyond_those_A": 3.54, "Voronoi_volume_A3": 21.8, "from_the_nearest_Mo_site_A": 0.35, "Bader_charge_e": -0.17}, "emptiest_Mo_site_before_it_was_emptied": {"height_A": 1.03, "neighbours_A": {"Mo": [2.62, 2.68, 2.76, 2.76, 2.93, 3.09, 3.13, 3.13, 3.25, 3.25, 3.26]}, "next_atom_beyond_those_A": 3.46, "Voronoi_volume_A3": 19.6}, "nearest_atom_to_that_site_now_A": 2.5, "Sn_to_that_A": 3.18, "over_the_lowest_form_eV": {"r²SCAN": 1.81}}, {"form": "G", "Sn": {"height_A": 0.66, "neighbours_A": {"Mo": [2.74, 2.87, 2.89, 3.04, 3.04, 3.07, 3.08, 3.21, 3.22, 3.31, 3.36]}, "next_atom_beyond_those_A": 3.64, "Voronoi_volume_A3": 22.1, "from_the_nearest_Mo_site_A": 0.38, "Bader_charge_e": -0.14}, "emptiest_Mo_site_before_it_was_emptied": {"height_A": 1.6, "neighbours_A": {"Mo": [2.62, 2.69, 2.73, 2.73, 2.82, 2.84, 3.07, 3.07, 3.17, 3.17, 3.19]}, "next_atom_beyond_those_A": 3.46, "Voronoi_volume_A3": 18.3}, "nearest_atom_to_that_site_now_A": 2.58, "Sn_to_that_A": 3.16, "over_the_lowest_form_eV": {"r²SCAN": 1.84}}, {"form": "H", "Sn": {"height_A": 0.86, "neighbours_A": {"Mo": [2.69, 2.69, 2.72, 2.72, 2.74, 2.75, 2.75, 2.89, 2.91, 3.18, 3.25]}, "next_atom_beyond_those_A": 3.72, "Voronoi_volume_A3": 17.1, "from_the_nearest_Mo_site_A": 0.11, "Bader_charge_e": -0.36}, "emptiest_Mo_site_before_it_was_emptied": {"height_A": 1.03, "neighbours_A": {"Mo": [2.62, 2.68, 2.76, 2.76, 2.93, 3.09, 3.13, 3.13, 3.25, 3.25, 3.26]}, "next_atom_beyond_those_A": 3.46, "Voronoi_volume_A3": 19.6}, "nearest_atom_to_that_site_now_A": 2.46, "Sn_to_that_A": 3.65, "over_the_lowest_form_eV": {"r²SCAN": 2.54}}, {"form": "I", "Sn": {"height_A": 2.33, "neighbours_A": {"Mo": [2.71, 2.72, 2.72, 2.74, 2.74, 2.75, 2.79, 2.97, 3.03, 3.25, 3.34, 3.47]}, "next_atom_beyond_those_A": 4.05, "Voronoi_volume_A3": 17.9, "from_the_nearest_Mo_site_A": 0.07, "Bader_charge_e": -0.31}, "emptiest_Mo_site_before_it_was_emptied": {"height_A": 1.6, "neighbours_A": {"Mo": [2.62, 2.69, 2.73, 2.73, 2.82, 2.84, 3.07, 3.07, 3.17, 3.17, 3.19]}, "next_atom_beyond_those_A": 3.46, "Voronoi_volume_A3": 18.3}, "nearest_atom_to_that_site_now_A": 2.46, "Sn_to_that_A": 3.2, "host_atoms_well_off_their_sites": 1, "over_the_lowest_form_eV": {"r²SCAN": 2.72}}], "main_hops": [{"hop": 1, "between_forms": ["F", "G"], "atoms_that_move_A": [["Sn", 2.9]], "Sn_at_the_top": {"height_A": 0.3, "neighbours_A": {"Mo": [2.72, 2.76, 2.79, 2.87, 3.05, 3.15, 3.17, 3.2]}, "next_atom_beyond_those_A": 3.57, "Voronoi_volume_A3": 24.0, "Bader_charge_e": -0.07}, "top_over_its_two_ends_eV": {"r²SCAN": [0.39, 0.35]}, "top_over_the_lowest_form_eV": {"r²SCAN": 2.2}}, {"hop": 2, "between_forms": ["I", "E"], "atoms_that_move_A": [["Sn", 3.34], ["Mo", 1.35]], "Sn_at_the_top": {"height_A": 1.55, "neighbours_A": {"Mo": [2.54, 2.63, 2.72, 2.92, 2.94, 2.96, 2.98, 3.07]}, "next_atom_beyond_those_A": 3.38, "Voronoi_volume_A3": 21.2, "Bader_charge_e": -0.25}, "top_over_its_two_ends_eV": {"r²SCAN": [0.42, 2.02]}, "top_over_the_lowest_form_eV": {"r²SCAN": 3.14}}, {"hop": 3, "between_forms": ["H", "D"], "atoms_that_move_A": [["Mo", 2.61], ["Mo", 2.41]], "Mo_at_the_top": {"height_A": 1.8, "neighbours_A": {"Mo": [2.59, 2.68, 2.69, 2.73, 2.73, 2.76, 3.05, 3.15, 3.17]}, "next_atom_beyond_those_A": 3.7, "Voronoi_volume_A3": 20.1, "Bader_charge_e": 0.07}, "top_over_its_two_ends_eV": {"r²SCAN": [0.93, 2.57]}, "top_over_the_lowest_form_eV": {"r²SCAN": 3.47}}], "lowest_route_along_[1-10]": {"hops_in_a_repeat": 14, "repeat_A": {"[1-10]": 4.46, "[33-1]": 0.0}, "highest_hop": 1, "migration_barrier_eV": {"r²SCAN": 2.2, "PBEsol": 2.28, "RPBE": 2.03}}, "lowest_route_along_[33-1]": {"hops_in_a_repeat": 22, "repeat_A": {"[1-10]": 0.0, "[33-1]": 6.87}, "highest_hop": 3}}, {"defect": "Sn as an interstitial, or on a site beside an interstitial Mo atom", "searched": {"PET-MAD": {"starts": 236, "forms": 110, "paths": 1012}, "r²SCAN": {"forms": 11, "paths": 10, "further_tops_looked_at": 15}}, "forms": [{"form": "A", "Sn": {"height_A": 0.57, "neighbours_A": {"Mo": [2.79, 2.94, 2.95, 3.06, 3.06, 3.16, 3.16, 3.2, 3.2, 3.25, 3.25, 3.4, 3.46, 3.47, 3.5, 3.53, 3.53]}, "next_atom_beyond_those_A": 3.81, "Voronoi_volume_A3": 20.7, "from_the_nearest_Mo_site_A": 0.46, "Bader_charge_e": -0.01}, "Mo_atom_farthest_off_a_site": {"height_A": 0.52, "neighbours_A": {"Mo": [2.42, 2.55, 2.59, 2.61, 2.73, 2.81, 2.83, 3.09]}, "next_atom_beyond_those_A": 3.12, "Voronoi_volume_A3": 16.2, "from_the_nearest_Mo_site_A": 1.32}, "Sn_to_that_A": 3.25, "host_atoms_well_off_their_sites": 2, "over_the_lowest_form_eV": {"r²SCAN": 0.0}}, {"form": "B", "Sn": {"height_A": 0.99, "neighbours_A": {"Mo": [2.62, 2.65, 2.67, 2.7, 2.72, 2.78, 2.86, 3.08, 3.21, 3.28]}, "next_atom_beyond_those_A": 3.47, "Voronoi_volume_A3": 17.5, "from_the_nearest_Mo_site_A": 1.39, "Bader_charge_e": -0.31}, "Mo_atom_farthest_off_a_site": {"height_A": 0.99, "neighbours_A": {"Mo": [2.49, 2.52, 2.56, 2.71, 2.8, 2.81], "Sn": [2.62]}, "next_atom_beyond_those_A": 3.11, "Voronoi_volume_A3": 16.4, "from_the_nearest_Mo_site_A": 1.57}, "Sn_to_that_A": 2.62, "host_atoms_well_off_their_sites": 1, "over_the_lowest_form_eV": {"r²SCAN": 0.84}}, {"form": "C", "Sn": {"height_A": 0.59, "neighbours_A": {"Mo": [2.74, 2.83, 2.85, 2.87, 2.87, 2.88, 2.88, 2.97, 3.09, 3.09, 3.23, 3.29, 3.3, 3.31, 3.42]}, "next_atom_beyond_those_A": 4.46, "Voronoi_volume_A3": 17.8, "from_the_nearest_Mo_site_A": 0.11, "Bader_charge_e": -0.21}, "Mo_atom_farthest_off_a_site": {"height_A": 0.28, "neighbours_A": {"Mo": [2.41, 2.43, 2.47, 2.63, 2.63, 2.73, 3.0, 3.01], "Sn": [2.74]}, "next_atom_beyond_those_A": 3.74, "Voronoi_volume_A3": 15.3, "from_the_nearest_Mo_site_A": 2.02}, "Sn_to_that_A": 2.74, "host_atoms_well_off_their_sites": 1, "over_the_lowest_form_eV": {"r²SCAN": 1.58}}, {"form": "D", "Sn": {"height_A": 1.0, "neighbours_A": {"Mo": [2.61, 2.68, 2.72, 2.72, 2.73, 2.73, 2.74, 2.89, 2.93, 2.95, 3.12, 3.13]}, "next_atom_beyond_those_A": 4.18, "Voronoi_volume_A3": 15.6, "from_the_nearest_Mo_site_A": 0.24, "Bader_charge_e": -0.33}, "Mo_atom_farthest_off_a_site": {"height_A": 0.28, "neighbours_A": {"Mo": [2.37, 2.5, 2.57, 2.57, 2.62, 2.65], "Sn": [2.68]}, "next_atom_beyond_those_A": 3.21, "Voronoi_volume_A3": 15.5, "from_the_nearest_Mo_site_A": 1.93}, "Sn_to_that_A": 2.68, "host_atoms_well_off_their_sites": 1, "over_the_lowest_form_eV": {"r²SCAN": 2.05}}], "main_hops": [{"hop": 1, "between_forms": ["B", "B"], "atoms_that_move_A": [["Sn", 2.04], ["Mo", 1.53], ["Mo", 1.53]], "Sn_at_the_top": {"height_A": 0.98, "neighbours_A": {"Mo": [2.56, 2.59, 2.61, 2.62, 2.65, 2.92, 2.93, 3.11, 3.12]}, "next_atom_beyond_those_A": 3.79, "Voronoi_volume_A3": 17.2, "Bader_charge_e": -0.46}, "top_over_its_two_ends_eV": {"r²SCAN": [0.61, 0.61]}, "top_over_the_lowest_form_eV": {"r²SCAN": 1.45}}, {"hop": 2, "between_forms": ["one that isn't listed", "one that isn't listed"], "atoms_that_move_A": [["Mo", 2.83], ["Mo", 2.49], ["Sn", 2.32], ["Mo", 1.54]], "Sn_at_the_top": {"height_A": 0.51, "neighbours_A": {"Mo": [2.65, 2.69, 2.73, 2.88, 3.01, 3.04, 3.04, 3.06, 3.08, 3.16, 3.39]}, "next_atom_beyond_those_A": 3.94, "Voronoi_volume_A3": 19.4, "Bader_charge_e": -0.29}, "top_over_the_lowest_form_eV": {"r²SCAN": 3.87}}, {"hop": 3, "between_forms": ["C", "D"], "atoms_that_move_A": [["Sn", 2.68], ["Mo", 2.63], ["Mo", 2.43]], "Sn_at_the_top": {"height_A": 0.49, "neighbours_A": {"Mo": [2.63, 2.72, 2.72, 2.8, 2.8, 2.8, 2.82, 2.88, 3.12, 3.13]}, "next_atom_beyond_those_A": 3.64, "Voronoi_volume_A3": 17.6, "Bader_charge_e": -0.36}, "top_over_its_two_ends_eV": {"r²SCAN": [2.34, 1.87]}, "top_over_the_lowest_form_eV": {"r²SCAN": 3.92}}], "lowest_route_along_[1-10]": {"hops_in_a_repeat": 4, "repeat_A": {"[1-10]": 4.46, "[33-1]": 0.0}, "highest_hop": 1, "migration_barrier_eV": {"r²SCAN": 1.45, "PBEsol": 1.56, "RPBE": 1.47}}, "lowest_route_along_[33-1]": {"hops_in_a_repeat": 8, "repeat_A": {"[1-10]": 0.0, "[33-1]": 6.87}, "highest_hop": 3, "migration_barrier_eV": {"r²SCAN": 3.92, "PBEsol": 4.04, "RPBE": 3.8}}}], "result": {"in the perfect crystal": {"carried_in_r²SCAN_by": "Sn in place of Mo, with one Mo vacancy", "activation_energy_eV": {"r²SCAN": 4.16, "PBEsol": 3.99, "RPBE": 3.71}}, "along [1-10]": {"carried_in_r²SCAN_by": "Sn as an interstitial, or on a site beside an interstitial Mo atom", "activation_energy_eV": {"r²SCAN": 1.81, "PBEsol": 1.81, "RPBE": 1.73}}, "along [33-1]": {"carried_in_r²SCAN_by": "Sn in place of Mo, with one Mo vacancy"}, "segregation_energy_eV_negative_if_bound": {"r²SCAN": -1.15, "PBEsol": -1.18, "RPBE": -1.16}, "easiest_top_over_the_lowest_state_in_the_perfect_crystal_eV": {"r²SCAN": 0.66, "PBEsol": 0.62, "RPBE": 0.57}, "easiest_direction_less_the_perfect_crystal_eV": {"r²SCAN": -2.34, "PBEsol": -2.18, "RPBE": -1.98}, "with_the_segregation_energy_counted": {"about": "That difference plus the segregation energy is the change in the activation energy of the flux of Sn, while it's dilute and in equilibrium with the perfect crystal. A strongly bound one soon fills its sites, and then gains less.", "easiest_direction_less_the_perfect_crystal_eV": {"r²SCAN": -3.5, "PBEsol": -3.37, "RPBE": -3.14}, "agreement": "The methods agree on the sign. In r²SCAN, PBEsol and RPBE that flux has a lower activation energy along the boundary. They span 0.36 eV, or 10% of the largest."}, "log10_rates": {"about": "The common logarithm of (kT/h) exp(−E/kT), per second, with that activation energy as E. The prefactor is assumed, and entropies and correlation are left out, so it may be off by a few powers of ten.", "at_100_C": {"easiest direction": {"r²SCAN": -11.6, "PBEsol": -11.6, "RPBE": -10.5, "spread": 1.1}, "perfect crystal": {"r²SCAN": -43.3, "PBEsol": -41.0, "RPBE": -37.2, "spread": 6.1}}, "at_400_C": {"easiest direction": {"r²SCAN": -0.4, "PBEsol": -0.4, "RPBE": 0.2, "spread": 0.6}, "perfect crystal": {"r²SCAN": -18.0, "PBEsol": -16.7, "RPBE": -14.6, "spread": 3.4}}}}, "structures": {"of": "Sn as an interstitial, or on a site beside an interstitial Mo atom, at the boundary, relaxed in r²SCAN", "cell_A": [[4.4559, 6.867, 0.0], [-4.4559, 6.867, 0.0], [0.0, 0.0, 28.1964]], "boundary_at_z_A": 14.1, "symbols": "Mo Mo Mo Mo Mo Mo Mo Mo Mo Mo Mo Mo Mo Mo Mo Mo Mo Mo Mo Mo Mo Mo Mo Mo Mo Mo Mo Mo Mo Mo Mo Mo Mo Mo Mo Mo Mo Mo Mo Mo Mo Mo Mo Mo Mo Mo Mo Mo Mo Mo Mo Mo Mo Mo Mo Mo Mo Mo Mo Mo Mo Mo Mo Mo Mo Mo Mo Mo Mo Mo Mo Mo Mo Mo Mo Mo Mo Mo Mo Mo Mo Mo Mo Mo Mo Mo Mo Mo Mo Mo Mo Mo Mo Mo Mo Mo Mo Mo Mo Mo Mo Mo Mo Mo Mo Mo Mo Mo Sn", "lowest_form_A": [[1.11, 2.81, 0.49], [3.34, 4.98, 0.5], [1.11, 0.24, 1.03], [3.34, 2.45, 1.87], [3.34, 0.03, 26.59], [1.11, 4.84, 27.13], [3.34, 2.54, 27.31], [1.11, 9.68, 0.49], [3.34, 11.85, 0.5], [1.11, 7.11, 1.03], [3.34, 9.32, 1.87], [3.34, 6.89, 26.59], [1.11, 11.71, 27.13], [3.34, 9.41, 27.31], [1.12, 4.7, 2.18], [3.34, 6.81, 2.62], [1.11, 2.08, 3.3], [3.34, 4.3, 3.71], [1.11, 6.46, 4.2], [3.34, 1.75, 4.77], [1.12, 3.93, 5.24], [3.34, 6.1, 5.72], [1.11, 1.39, 6.27], [3.34, 3.57, 6.76], [1.11, 5.74, 7.26], [3.34, 1.03, 7.79], [1.12, 3.21, 8.3], [3.34, 5.38, 8.79], [1.12, 0.68, 9.3], [3.34, 2.86, 9.82], [1.11, 5.02, 10.27], [3.34, 0.34, 10.82], [1.12, 2.48, 11.35], [3.34, 4.72, 11.83], [1.04, 6.86, 12.31], [3.34, 2.13, 12.89], [1.08, 4.31, 13.19], [3.34, 4.06, 14.62], [1.19, 1.95, 14.64], [2.13, 6.51, 14.62], [1.07, 4.34, 16.07], [3.34, 2.17, 16.37], [1.18, 0.04, 16.96], [3.34, 4.77, 17.41], [1.11, 2.54, 17.91], [3.34, 0.39, 18.43], [1.11, 5.08, 18.99], [3.34, 2.93, 19.43], [1.12, 0.75, 19.96], [3.34, 5.45, 20.45], [1.12, 3.29, 20.97], [3.34, 1.11, 21.45], [1.11, 5.83, 22.01], [3.34, 3.65, 22.49], [1.11, 1.48, 22.99], [3.34, 6.18, 23.5], [1.11, 4.03, 24.03], [3.34, 1.82, 24.45], [1.12, 6.55, 25.07], [3.34, 4.42, 25.54], [1.11, 2.18, 25.95], [1.12, 11.57, 2.18], [3.34, 13.68, 2.61], [1.12, 8.95, 3.3], [3.34, 11.17, 3.71], [1.11, 13.32, 4.2], [3.34, 8.61, 4.77], [1.12, 10.8, 5.24], [3.34, 12.97, 5.72], [1.12, 8.26, 6.27], [3.34, 10.43, 6.77], [1.12, 12.61, 7.26], [3.34, 7.89, 7.8], [1.11, 10.07, 8.3], [3.34, 12.24, 8.77], [1.11, 7.55, 9.3], [3.34, 9.7, 9.84], [1.12, 11.88, 10.27], [3.34, 7.18, 10.85], [1.12, 9.35, 11.35], [3.34, 11.53, 11.78], [1.19, 13.73, 12.31], [3.34, 8.82, 12.97], [1.15, 11.18, 13.19], [3.34, 10.72, 14.62], [1.04, 8.82, 14.64], [0.1, -0.36, 14.62], [1.16, 11.21, 16.06], [3.34, 8.85, 16.29], [1.05, 6.91, 16.96], [3.34, 11.59, 17.47], [1.12, 9.4, 17.91], [3.34, 7.24, 18.41], [1.12, 11.95, 18.99], [3.34, 9.77, 19.42], [1.11, 7.62, 19.96], [3.34, 12.31, 20.47], [1.11, 10.15, 20.97], [3.34, 7.97, 21.45], [1.12, 12.69, 22.01], [3.34, 10.51, 22.48], [1.12, 8.35, 22.99], [3.34, 13.05, 23.51], [1.12, 10.89, 24.03], [3.34, 8.69, 24.45], [1.12, 13.42, 25.07], [3.34, 11.28, 25.54], [1.11, 9.04, 25.95], [3.34, 13.51, 14.67]], "top_of_the_easiest_route_A": [[1.11, 2.81, 0.49], [3.34, 4.98, 0.5], [1.11, 0.24, 1.03], [3.34, 2.45, 1.87], [3.34, 0.03, 26.59], [1.11, 4.84, 27.13], [3.34, 2.54, 27.31], [1.11, 9.68, 0.49], [3.34, 11.85, 0.5], [1.11, 7.11, 1.03], [3.34, 9.32, 1.87], [3.34, 6.89, 26.59], [1.11, 11.71, 27.13], [3.34, 9.41, 27.31], [1.12, 4.68, 2.18], [3.34, 6.78, 2.6], [1.11, 2.03, 3.29], [3.34, 4.25, 3.7], [1.11, 6.39, 4.19], [3.34, 1.67, 4.74], [1.11, 3.84, 5.23], [3.34, 6.0, 5.7], [1.11, 1.28, 6.26], [3.34, 3.46, 6.74], [1.11, 5.61, 7.25], [3.34, 0.91, 7.72], [1.12, 3.06, 8.28], [3.34, 5.23, 8.75], [1.12, 0.51, 9.3], [3.34, 2.68, 9.79], [1.13, 4.85, 10.26], [3.34, 0.18, 10.61], [1.13, 2.21, 11.38], [3.34, 4.5, 11.7], [3.34, 2.08, 13.04], [1.06, 4.1, 13.11], [3.34, 4.33, 14.49], [1.13, 2.06, 14.78], [3.34, 6.81, 15.31], [1.13, 4.61, 15.96], [3.34, 2.43, 16.38], [1.11, 0.25, 16.89], [3.34, 4.93, 17.45], [1.12, 2.74, 17.92], [3.34, 0.58, 18.49], [1.12, 5.26, 18.96], [3.34, 3.08, 19.44], [1.11, 0.9, 19.95], [3.34, 5.6, 20.47], [1.11, 3.42, 20.98], [3.34, 1.24, 21.48], [1.12, 5.94, 22.01], [3.34, 3.76, 22.49], [1.11, 1.58, 22.98], [3.34, 6.27, 23.52], [1.12, 4.1, 24.03], [3.34, 1.89, 24.46], [1.11, 6.6, 25.08], [3.34, 4.46, 25.54], [1.11, 2.21, 25.95], [1.11, 11.55, 2.18], [3.34, 13.64, 2.6], [1.11, 8.9, 3.29], [3.34, 11.12, 3.7], [1.11, 13.26, 4.19], [3.34, 8.53, 4.75], [1.12, 10.71, 5.23], [3.34, 12.88, 5.7], [1.11, 8.14, 6.26], [3.34, 10.32, 6.74], [1.12, 12.47, 7.25], [3.34, 7.75, 7.75], [1.11, 9.92, 8.28], [3.34, 12.08, 8.71], [1.12, 7.38, 9.3], [3.34, 9.46, 9.76], [1.1, 11.72, 10.25], [3.34, 7.0, 10.84], [1.1, 9.08, 11.38], [3.34, 11.14, 11.56], [0.43, 13.5, 13.15], [3.34, 8.77, 13.01], [1.17, 10.96, 13.11], [3.34, 11.01, 14.61], [1.1, 8.92, 14.78], [3.34, 13.68, 15.63], [1.1, 11.47, 15.96], [3.34, 9.24, 16.4], [1.12, 7.12, 16.89], [3.34, 11.78, 17.49], [1.11, 9.61, 17.92], [3.34, 7.43, 18.43], [1.11, 12.13, 18.96], [3.34, 9.95, 19.44], [1.12, 7.77, 19.95], [3.34, 12.46, 20.48], [1.11, 10.29, 20.98], [3.34, 8.1, 21.47], [1.11, 12.81, 22.01], [3.34, 10.63, 22.5], [1.12, 8.45, 22.98], [3.34, 13.14, 23.52], [1.11, 10.97, 24.03], [3.34, 8.76, 24.46], [1.11, 13.47, 25.08], [3.34, 11.32, 25.55], [1.11, 9.08, 25.95], [1.79, 6.64, 13.15], [-1.12, 6.33, 13.12]]}, "notes_on_the_results": {"doubts": ["For Sn in place of Mo, with one Mo vacancy, at the boundary: in this narrow cell it can travel through its periodic image, by a closed row of displaced atoms or by leaving a part of itself behind, which is no lone defect's route. Such forms, and the hops whose proposed paths do so, were set aside. ", "For Sn in place of Mo, with one Mo vacancy, at the boundary: the host can rebuild around it into a structure that is 0.05 eV lower in r²SCAN, at the relaxations' settings. That was set aside, so its forms here are only metastable, and a route through rebuilt ones might have a lower top.", "For Sn as an interstitial, or on a site beside an interstitial Mo atom, at the boundary: its highest hop along [33-1] moves 3 atoms at once, by 7.7 Å in all, in a cell only 8.2 Å wide, so its barrier may depend on that width."]}, "run_times": ["search for forms and paths on the learned potential PET-MAD, 41 runs (107 to 129 atoms): 1 to 3,852 s each on 8 vCPUs (AMD EPYC, AMD EPYC 9755).", "search for forms and paths on the learned potential PET-MAD, 3 runs (107 to 109 atoms): 2,080 to 6,770 s each on 16 vCPUs (AMD EPYC 9755).", "force constants on the learned potential PET-MAD, from which DFT's optimiser starts, 29 runs (107 to 109 atoms): 37 to 206 s each on 8 vCPUs (AMD EPYC 9755).", "r²SCAN relaxations of forms, paths and saddles in the DFT code, 42 runs (107 to 109 atoms): 8 to 222 s each on one H100.", "r²SCAN single point, with a search for lower electronic states, in the DFT code, 25 runs (107 to 128 atoms): 32 to 54 s each on one H100.", "PBEsol stresses of the perfect crystal, for its lattice, in the DFT code (1 atoms): 5 s on 16 vCPUs (AMD EPYC).", "PBEsol single point, with a search for lower electronic states, in the DFT code, 10 runs (107 to 109 atoms): 428 to 824 s each on 8 vCPUs (AMD EPYC 9755, Intel Xeon).", "RPBE stresses of the perfect crystal, for its lattice, in the DFT code (1 atoms): 4 s on 16 vCPUs (AMD EPYC).", "RPBE single point, with a search for lower electronic states, in the DFT code, 10 runs (107 to 109 atoms): 526 to 1,075 s each on 8 vCPUs (AMD EPYC, AMD EPYC 9755).", "r²SCAN single point, with a search for lower electronic states, in the DFT code (108 atoms): 41 s on one H200.", "r²SCAN relaxations of forms, paths and saddles in the DFT code, 5 runs (127 to 128 atoms): 363 to 1,243 s each on 8 vCPUs (AMD EPYC 9755).", "PBEsol single point, with a search for lower electronic states, in the DFT code, 3 runs (127 to 128 atoms): 22 to 24 s each on one H100.", "RPBE single point, with a search for lower electronic states, in the DFT code, 3 runs (127 to 128 atoms): 15 to 20 s each on one H100.", "r²SCAN single point, with a search for lower electronic states, in the DFT code (128 atoms): 265 s on 16 vCPUs (AMD EPYC).", "PBEsol single point, with a search for lower electronic states, in the DFT code (128 atoms): 143 s on 16 vCPUs (AMD EPYC).", "RPBE single point, with a search for lower electronic states, in the DFT code (128 atoms): 108 s on 16 vCPUs (AMD EPYC)."]}